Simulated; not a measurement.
{"formula": "C15H12N6OPbS2", "space_group": "P-1", "property": "band gap", "method": {"name": "HSE06, without phonons or spin–orbit coupling, but for the values that name the coupling", "program": "dft", "known_error": "In our tests on 150 semiconductors to which it gave 1 to 4 eV, HSE06 missed the measured gap by 0.3 eV on average, and was up to about 1 eV too narrow in ionic ones."}, "notes": ["The change that spin–orbit coupling makes to the gap is from HSE06 made self-consistent with it.", "Coordinates of k are in the reciprocal axes of the conventional cell."], "structure": {"cell": {"a": 8.81, "b": 8.954, "c": 10.921, "alpha": 84.27, "beta": 89.14, "gamma": 84.11}, "sites": [["Pb", "2i", 0.1286, 0.288, 0.2104], ["C", "2i", 0.0249, 0.8872, 0.1745], ["C", "2i", 0.0423, 0.167, 0.9247], ["C", "2i", 0.0731, 0.0671, 0.7229], ["C", "2i", 0.1072, 0.7607, 0.5469], ["C", "2i", 0.1579, 0.5896, 0.386], ["C", "2i", 0.1784, 0.4763, 0.8887], ["C", "2i", 0.1818, 0.898, 0.1696], ["C", "2i", 0.1864, 0.8, 0.9739], ["C", "2i", 0.1956, 0.1629, 0.6785], ["C", "2i", 0.2143, 0.6924, 0.4574], ["C", "2i", 0.2638, 0.8527, 0.068], ["C", "2i", 0.3686, 0.7149, 0.4469], ["C", "2i", 0.3916, 0.5374, 0.2957], ["C", "2i", 0.4084, 0.0972, 0.3439], ["C", "2i", 0.4575, 0.6366, 0.3636], ["O", "2i", -0.0051, 0.6949, 0.5831], ["N", "2i", 0.0356, 0.7918, 0.9769], ["N", "2i", 0.0472, 0.9424, 0.6809], ["N", "2i", 0.0768, 0.5165, 0.8199], ["N", "2i", 0.1376, 0.8921, 0.5878], ["N", "2i", 0.2443, 0.5131, 0.3075], ["N", "2i", 0.3316, 0.0627, 0.4291], ["H", "2i", 0.0395, 0.5674, 0.3936], ["H", "2i", 0.1645, 0.1745, 0.926], ["H", "2i", 0.1872, 0.1929, 0.5793], ["H", "2i", 0.1871, 0.2659, 0.7244], ["H", "2i", 0.2175, 0.956, 0.5427], ["H", "2i", 0.2382, 0.9371, 0.2461], ["H", "2i", 0.246, 0.7634, 0.8929], ["H", "2i", 0.308, 0.1002, 0.6955], ["H", "2i", 0.3862, 0.8573, 0.0619], ["H", "2i", 0.4189, 0.7899, 0.5029], ["H", "2i", 0.4221, 0.3502, 0.6474], ["H", "2i", 0.4586, 0.4734, 0.2309], ["S", "2i", 0.3193, 0.4156, 0.9797], ["S", "2i", 0.5062, 0.1472, 0.2215]], "relaxed_in": "r²SCAN+rVV10", "starting_structure": "a measured one from the Crystallography Open Database"}, "values": {"band_gap_eV": 3.21, "gap_type": "indirect, but nearly direct", "valence_top_at": "zone-boundary point k = (0, 0.5, 0.5)", "conduction_bottom_at": "zone-boundary point k = (0.5, 0, 0)", "least_direct_gap_eV": 3.24, "least_direct_gap_at": "zone-boundary point k = (0.5, 0, 0)", "band_gap_with_spin_orbit_eV": 3.19, "gap_type_with_spin_orbit": "indirect", "least_direct_gap_with_spin_orbit_eV": 3.22}, "ground_state": {"method": "r²SCAN+rVV10", "program": "dft", "energy_above_hull_meV_per_atom": 252, "band_gap_eV": 2.43, "band_gap_with_spin_orbit_eV": 2.41, "magnetic_order": "none"}, "run_times": {"this_property": ["HSE06 single point with band energies, 2 runs (74 atoms): 31 s (8 k-points, bands at 4 k-points) and 33 s (6 k-points, bands at 2 k-points) on 32 vCPUs.", "HSE06+SOC single point with band energies (74 atoms, 6 k-points, bands at 2 k-points): 6.2 min on 32 vCPUs (Intel Xeon).", "Together these used 3.9 vCPU-hours."]}}